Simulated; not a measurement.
{"formula": "MnFeF5·2H2O", "space_group": "Imma", "property": "shifts of the vibrations at Γ with pressure", "method": {"name": "harmonic modes at Γ, from force constants by displacements in r²SCAN+U, in cells with 2% less and more volume, with the shape and atoms relaxed, in the same magnetic order", "program": "The DFT code, with our own scripts for the modes and their slopes", "known_error": "We haven't tested a magnet's slopes against measurement, but in 14 insulators without moments, half of 62 measured slopes, all under 10 cm⁻¹ per GPa, were met within 0.4."}, "notes": ["A Grüneisen parameter is −d ln ν/d ln V, and a slope is that times the frequency over the bulk modulus, both at zero pressure and 0 K.", "In our tests, two codes' Grüneisen parameters differed by up to 0.15 for lines above 170 cm⁻¹, and mostly by up to 0.4 for those from 90 to 150, and none under 90 was compared. For a line near 90 cm⁻¹ that pressure softens fast, they were −5.9 and −4.4.", "Polar modes are taken at their transverse frequencies.", "The remaining notes are on the crystal's structure and ground state.", "In our tests on five chlorides and bromides, the gap in r²SCAN with a U was up to 1.5 eV too narrow. We have tested no fluoride, whose gap may be several eV too narrow.", "r²SCAN+U can choose the wrong magnetic order, or give one to a crystal that really has none."], "caution": "The crystal's structure or ground state is in some doubt; see the notes after the results.", "structure": {"cell": {"a": 7.58, "b": 10.953, "c": 6.614}, "sites": [["Mn", "4a", 0, 0, 0], ["Fe", "4c", 0.25, 0.25, 0.25], ["O", "8h", 0, 0.0678, 0.6948], ["H", "16j", 0.1024, 0.0897, 0.6142], ["F", "4e", 0, 0.25, 0.3269], ["F", "16j", 0.2085, 0.1243, 0.0504]], "relaxed_in": "r²SCAN+U (U = 1.7 eV on Mn and 2.5 eV on Fe)", "starting_structure": "a measured one from the Crystallography Open Database"}, "values": {"highest_mode_slope_cm-1_per_GPa": -10.2, "highest_mode_gruneisen_parameter": -0.15, "least_gruneisen_parameter_of_modes_from_50_cm-1": -2.6, "modes": [{"frequency_cm-1": 74, "symmetry": "B1u", "allowed_in": "infrared", "gruneisen_parameter": -2.6, "slope_cm-1_per_GPa": -3.6, "kinetic_energy_and_motion": "O 78%; shifts H₂O groups"}, {"frequency_cm-1": 85, "symmetry": "B2u", "allowed_in": "infrared", "gruneisen_parameter": -2.6, "slope_cm-1_per_GPa": -4.1, "kinetic_energy_and_motion": "O 78%; shifts H₂O groups"}, {"frequency_cm-1": 86, "symmetry": "B1g", "allowed_in": "Raman", "gruneisen_parameter": -2.1, "slope_cm-1_per_GPa": -3.3, "kinetic_energy_and_motion": "F 90%"}, {"frequency_cm-1": 99, "symmetry": "B2u", "allowed_in": "infrared", "gruneisen_parameter": 1.0, "slope_cm-1_per_GPa": 1.8, "kinetic_energy_and_motion": "Mn 66%, O 26%"}, {"frequency_cm-1": 99, "symmetry": "B3g", "allowed_in": "Raman", "gruneisen_parameter": -0.1, "slope_cm-1_per_GPa": -0.2, "kinetic_energy_and_motion": "F 73%, O 24%"}, {"frequency_cm-1": 102, "symmetry": "Au", "allowed_in": "neither Raman nor infrared", "gruneisen_parameter": 0.7, "slope_cm-1_per_GPa": 1.4, "kinetic_energy_and_motion": "Mn 50%, F 29%, Fe 20%"}, {"frequency_cm-1": 107, "symmetry": "B3u", "allowed_in": "infrared", "gruneisen_parameter": 0.9, "slope_cm-1_per_GPa": 1.9, "kinetic_energy_and_motion": "F 63%, Fe 35%"}, {"frequency_cm-1": 114, "symmetry": "B1u", "allowed_in": "infrared", "gruneisen_parameter": 1.4, "slope_cm-1_per_GPa": 3.0, "kinetic_energy_and_motion": "Mn 49%, F 24%, Fe 15%"}, {"frequency_cm-1": 132, "symmetry": "Au", "allowed_in": "neither Raman nor infrared", "gruneisen_parameter": 0.4, "slope_cm-1_per_GPa": 1.0, "kinetic_energy_and_motion": "F 64%, O 19%"}, {"frequency_cm-1": 135, "symmetry": "Ag", "allowed_in": "Raman", "gruneisen_parameter": 1.2, "slope_cm-1_per_GPa": 3.0, "kinetic_energy_and_motion": "O 93%; shifts H₂O groups"}, {"frequency_cm-1": 135, "symmetry": "B1u", "allowed_in": "infrared", "gruneisen_parameter": -0.1, "slope_cm-1_per_GPa": -0.2, "kinetic_energy_and_motion": "Mn 53%, F 30%"}, {"frequency_cm-1": 138, "symmetry": "B3g", "allowed_in": "Raman", "gruneisen_parameter": 0.6, "slope_cm-1_per_GPa": 1.6, "kinetic_energy_and_motion": "F 89%"}, {"frequency_cm-1": 145, "symmetry": "B3g", "allowed_in": "Raman", "gruneisen_parameter": 0.6, "slope_cm-1_per_GPa": 1.6, "kinetic_energy_and_motion": "O 61%, F 38%; shifts H₂O groups"}, {"frequency_cm-1": 151, "symmetry": "B3u", "allowed_in": "infrared", "gruneisen_parameter": 0.5, "slope_cm-1_per_GPa": 1.3, "kinetic_energy_and_motion": "Fe 49%, O 18%, F 17%"}, {"frequency_cm-1": 151, "symmetry": "B2u", "allowed_in": "infrared", "gruneisen_parameter": 0.4, "slope_cm-1_per_GPa": 1.0, "kinetic_energy_and_motion": "F 69%, Mn 30%"}, {"frequency_cm-1": 164, "symmetry": "B2g", "allowed_in": "Raman", "gruneisen_parameter": 2.0, "slope_cm-1_per_GPa": 6.0, "kinetic_energy_and_motion": "O 78%; shifts H₂O groups"}, {"frequency_cm-1": 165, "symmetry": "Ag", "allowed_in": "Raman", "gruneisen_parameter": 0.8, "slope_cm-1_per_GPa": 2.4, "kinetic_energy_and_motion": "F 97%"}, {"frequency_cm-1": 170, "symmetry": "B1u", "allowed_in": "infrared", "gruneisen_parameter": -0.01, "slope_cm-1_per_GPa": 0.0, "kinetic_energy_and_motion": "F 74%"}, {"frequency_cm-1": 172, "symmetry": "B2u", "allowed_in": "infrared", "gruneisen_parameter": -0.39, "slope_cm-1_per_GPa": -1.3, "kinetic_energy_and_motion": "F 81%"}, {"frequency_cm-1": 178, "symmetry": "B3u", "allowed_in": "infrared", "gruneisen_parameter": 0.08, "slope_cm-1_per_GPa": 0.2, "kinetic_energy_and_motion": "F 35%, Mn 24%, Fe 20%"}, {"frequency_cm-1": 178, "symmetry": "Au", "allowed_in": "neither Raman nor infrared", "gruneisen_parameter": 1.3, "slope_cm-1_per_GPa": 4.3, "kinetic_energy_and_motion": "O 50%, F 40%; shifts H₂O groups"}, {"frequency_cm-1": 183, "symmetry": "B1g", "allowed_in": "Raman", "gruneisen_parameter": 1.9, "slope_cm-1_per_GPa": 6.5, "kinetic_energy_and_motion": "O 74%; shifts H₂O groups"}, {"frequency_cm-1": 206, "symmetry": "B2g", "allowed_in": "Raman", "gruneisen_parameter": 0.69, "slope_cm-1_per_GPa": 2.6, "kinetic_energy_and_motion": "F 99%"}, {"frequency_cm-1": 213, "symmetry": "Au", "allowed_in": "neither Raman nor infrared", "gruneisen_parameter": 1.7, "slope_cm-1_per_GPa": 6.7, "kinetic_energy_and_motion": "F 58%, Fe 20%, O 19%"}, {"frequency_cm-1": 220, "symmetry": "B1g", "allowed_in": "Raman", "gruneisen_parameter": 1.89, "slope_cm-1_per_GPa": 7.7, "kinetic_energy_and_motion": "F 97%"}, {"frequency_cm-1": 234, "symmetry": "B3u", "allowed_in": "infrared", "gruneisen_parameter": 2.26, "slope_cm-1_per_GPa": 9.8, "kinetic_energy_and_motion": "F 47%, O 35%"}, {"frequency_cm-1": 240, "symmetry": "B2u", "allowed_in": "infrared", "gruneisen_parameter": 0.36, "slope_cm-1_per_GPa": 1.6, "kinetic_energy_and_motion": "F 85%"}, {"frequency_cm-1": 242, "symmetry": "Ag", "allowed_in": "Raman", "gruneisen_parameter": 0.3, "slope_cm-1_per_GPa": 1.4, "kinetic_energy_and_motion": "F 96%"}, {"frequency_cm-1": 249, "symmetry": "B2g", "allowed_in": "Raman", "gruneisen_parameter": 1.34, "slope_cm-1_per_GPa": 6.2, "kinetic_energy_and_motion": "F 87%"}, {"frequency_cm-1": 263, "symmetry": "B1u", "allowed_in": "infrared", "gruneisen_parameter": 0.36, "slope_cm-1_per_GPa": 1.8, "kinetic_energy_and_motion": "F 93%"}, {"frequency_cm-1": 277, "symmetry": "Ag", "allowed_in": "Raman", "gruneisen_parameter": 0.64, "slope_cm-1_per_GPa": 3.3, "kinetic_energy_and_motion": "F 80%, O 17%"}, {"frequency_cm-1": 288, "symmetry": "B3g", "allowed_in": "Raman", "gruneisen_parameter": 0.78, "slope_cm-1_per_GPa": 4.2, "kinetic_energy_and_motion": "F 95%"}, {"frequency_cm-1": 305, "symmetry": "B2u", "allowed_in": "infrared", "gruneisen_parameter": 0.71, "slope_cm-1_per_GPa": 4.0, "kinetic_energy_and_motion": "F 33%, Mn 32%, Fe 26%"}, {"frequency_cm-1": 312, "symmetry": "B1u", "allowed_in": "infrared", "gruneisen_parameter": 0.87, "slope_cm-1_per_GPa": 5.0, "kinetic_energy_and_motion": "F 37%, Mn 29%, Fe 24%"}, {"frequency_cm-1": 318, "symmetry": "Au", "allowed_in": "neither Raman nor infrared", "gruneisen_parameter": 1.1, "slope_cm-1_per_GPa": 6.5, "kinetic_energy_and_motion": "Mn 42%, F 34%, Fe 23%"}, {"frequency_cm-1": 321, "symmetry": "B3u", "allowed_in": "infrared", "gruneisen_parameter": 1.02, "slope_cm-1_per_GPa": 6.1, "kinetic_energy_and_motion": "F 37%, Mn 35%, Fe 26%"}, {"frequency_cm-1": 327, "symmetry": "B3g", "allowed_in": "Raman", "gruneisen_parameter": 2.58, "slope_cm-1_per_GPa": 15.7, "kinetic_energy_and_motion": "O 77%; shifts H₂O groups"}, {"frequency_cm-1": 343, "symmetry": "B1g", "allowed_in": "Raman", "gruneisen_parameter": 1.82, "slope_cm-1_per_GPa": 11.6, "kinetic_energy_and_motion": "H 61%, F 39%; turns H₂O groups"}, {"frequency_cm-1": 352, "symmetry": "B1u", "allowed_in": "infrared", "gruneisen_parameter": 1.18, "slope_cm-1_per_GPa": 7.7, "kinetic_energy_and_motion": "Fe 48%, H 19%, O 18%"}, {"frequency_cm-1": 361, "symmetry": "B2u", "allowed_in": "infrared", "gruneisen_parameter": 1.57, "slope_cm-1_per_GPa": 10.6, "kinetic_energy_and_motion": "H 41%, O 37%"}, {"frequency_cm-1": 374, "symmetry": "Ag", "allowed_in": "Raman", "gruneisen_parameter": 2.22, "slope_cm-1_per_GPa": 15.4, "kinetic_energy_and_motion": "O 69%, F 22%; shifts H₂O groups"}, {"frequency_cm-1": 383, "symmetry": "B1u", "allowed_in": "infrared", "gruneisen_parameter": 1.56, "slope_cm-1_per_GPa": 11.1, "kinetic_energy_and_motion": "O 41%, Fe 30%, Mn 18%"}, {"frequency_cm-1": 391, "symmetry": "B2g", "allowed_in": "Raman", "gruneisen_parameter": 1.37, "slope_cm-1_per_GPa": 10.0, "kinetic_energy_and_motion": "F 98%; stretches Fe–F"}, {"frequency_cm-1": 398, "symmetry": "B1g", "allowed_in": "Raman", "gruneisen_parameter": 1.56, "slope_cm-1_per_GPa": 11.6, "kinetic_energy_and_motion": "F 61%, H 38%"}, {"frequency_cm-1": 414, "symmetry": "B2u", "allowed_in": "infrared", "gruneisen_parameter": 1.37, "slope_cm-1_per_GPa": 10.5, "kinetic_energy_and_motion": "H 51%, O 27%"}, {"frequency_cm-1": 439, "symmetry": "B3g", "allowed_in": "Raman", "gruneisen_parameter": 1.02, "slope_cm-1_per_GPa": 8.3, "kinetic_energy_and_motion": "F 91%; stretches Fe–F"}, {"frequency_cm-1": 461, "symmetry": "B3u", "allowed_in": "infrared", "gruneisen_parameter": 1.29, "slope_cm-1_per_GPa": 11.0, "kinetic_energy_and_motion": "F 71%, Fe 21%; stretches Fe–F"}, {"frequency_cm-1": 461, "symmetry": "B1u", "allowed_in": "infrared", "gruneisen_parameter": 1.21, "slope_cm-1_per_GPa": 10.4, "kinetic_energy_and_motion": "F 68%, Fe 31%; stretches Fe–F"}, {"frequency_cm-1": 468, "symmetry": "B2u", "allowed_in": "infrared", "gruneisen_parameter": 1.12, "slope_cm-1_per_GPa": 9.8, "kinetic_energy_and_motion": "F 68%, Fe 31%; stretches Fe–F"}, {"frequency_cm-1": 468, "symmetry": "B1u", "allowed_in": "infrared", "gruneisen_parameter": 0.83, "slope_cm-1_per_GPa": 7.3, "kinetic_energy_and_motion": "H 73%; turns H₂O groups"}, {"frequency_cm-1": 472, "symmetry": "B2g", "allowed_in": "Raman", "gruneisen_parameter": 1.4, "slope_cm-1_per_GPa": 12.2, "kinetic_energy_and_motion": "H 92%; turns H₂O groups"}, {"frequency_cm-1": 473, "symmetry": "Au", "allowed_in": "neither Raman nor infrared", "gruneisen_parameter": 1.25, "slope_cm-1_per_GPa": 11.0, "kinetic_energy_and_motion": "F 67%, Fe 25%; stretches Fe–F"}, {"frequency_cm-1": 481, "symmetry": "B3u", "allowed_in": "infrared", "gruneisen_parameter": 1.4, "slope_cm-1_per_GPa": 12.5, "kinetic_energy_and_motion": "F 78%; stretches Fe–F"}, {"frequency_cm-1": 506, "symmetry": "Ag", "allowed_in": "Raman", "gruneisen_parameter": 0.74, "slope_cm-1_per_GPa": 7.0, "kinetic_energy_and_motion": "F 98%; stretches Fe–F"}, {"frequency_cm-1": 563, "symmetry": "B2g", "allowed_in": "Raman", "gruneisen_parameter": 0.68, "slope_cm-1_per_GPa": 7.1, "kinetic_energy_and_motion": "F 92%; stretches Fe–F"}, {"frequency_cm-1": 577, "symmetry": "B3u", "allowed_in": "infrared", "gruneisen_parameter": 1.36, "slope_cm-1_per_GPa": 14.6, "kinetic_energy_and_motion": "H 85%; turns H₂O groups"}, {"frequency_cm-1": 583, "symmetry": "Au", "allowed_in": "neither Raman nor infrared", "gruneisen_parameter": 1.26, "slope_cm-1_per_GPa": 13.6, "kinetic_energy_and_motion": "H 93%; turns H₂O groups"}, {"frequency_cm-1": 591, "symmetry": "B3u", "allowed_in": "infrared", "gruneisen_parameter": 1.1, "slope_cm-1_per_GPa": 12.1, "kinetic_energy_and_motion": "H 92%; turns H₂O groups"}, {"frequency_cm-1": 600, "symmetry": "B1g", "allowed_in": "Raman", "gruneisen_parameter": 1.1, "slope_cm-1_per_GPa": 12.3, "kinetic_energy_and_motion": "H 93%; turns H₂O groups"}, {"frequency_cm-1": 613, "symmetry": "B3g", "allowed_in": "Raman", "gruneisen_parameter": 0.79, "slope_cm-1_per_GPa": 9.0, "kinetic_energy_and_motion": "H 92%; turns H₂O groups"}, {"frequency_cm-1": 671, "symmetry": "Au", "allowed_in": "neither Raman nor infrared", "gruneisen_parameter": 0.83, "slope_cm-1_per_GPa": 10.4, "kinetic_energy_and_motion": "H 90%; turns H₂O groups"}, {"frequency_cm-1": 676, "symmetry": "B2g", "allowed_in": "Raman", "gruneisen_parameter": 0.82, "slope_cm-1_per_GPa": 10.4, "kinetic_energy_and_motion": "H 90%; turns H₂O groups"}, {"frequency_cm-1": 678, "symmetry": "Ag", "allowed_in": "Raman", "gruneisen_parameter": 0.67, "slope_cm-1_per_GPa": 8.4, "kinetic_energy_and_motion": "H 94%; turns H₂O groups"}, {"frequency_cm-1": 1653, "symmetry": "B3g", "allowed_in": "Raman", "gruneisen_parameter": -0.04, "slope_cm-1_per_GPa": -1.1, "kinetic_energy_and_motion": "H 92%; bends H₂O groups"}, {"frequency_cm-1": 1659, "symmetry": "B1u", "allowed_in": "infrared", "gruneisen_parameter": -0.01, "slope_cm-1_per_GPa": -0.5, "kinetic_energy_and_motion": "H 93%; bends H₂O groups"}, {"frequency_cm-1": 1688, "symmetry": "B2u", "allowed_in": "infrared", "gruneisen_parameter": -0.04, "slope_cm-1_per_GPa": -1.1, "kinetic_energy_and_motion": "H 93%; bends H₂O groups"}, {"frequency_cm-1": 1690, "symmetry": "Ag", "allowed_in": "Raman", "gruneisen_parameter": -0.03, "slope_cm-1_per_GPa": -0.9, "kinetic_energy_and_motion": "H 93%; bends H₂O groups"}, {"frequency_cm-1": 3586, "symmetry": "B2u", "allowed_in": "infrared", "gruneisen_parameter": -0.13, "slope_cm-1_per_GPa": -8.3, "kinetic_energy_and_motion": "H 96%; stretches O–H symmetrically"}, {"frequency_cm-1": 3591, "symmetry": "Ag", "allowed_in": "Raman", "gruneisen_parameter": -0.12, "slope_cm-1_per_GPa": -8.0, "kinetic_energy_and_motion": "H 96%; stretches O–H symmetrically"}, {"frequency_cm-1": 3593, "symmetry": "B1u", "allowed_in": "infrared", "gruneisen_parameter": -0.12, "slope_cm-1_per_GPa": -7.9, "kinetic_energy_and_motion": "H 96%; stretches O–H symmetrically"}, {"frequency_cm-1": 3603, "symmetry": "B3g", "allowed_in": "Raman", "gruneisen_parameter": -0.11, "slope_cm-1_per_GPa": -7.1, "kinetic_energy_and_motion": "H 96%; stretches O–H symmetrically"}, {"frequency_cm-1": 3634, "symmetry": "B1g", "allowed_in": "Raman", "gruneisen_parameter": -0.16, "slope_cm-1_per_GPa": -11.1, "kinetic_energy_and_motion": "H 92%; stretches O–H antisymmetrically"}, {"frequency_cm-1": 3641, "symmetry": "B3u", "allowed_in": "infrared", "gruneisen_parameter": -0.16, "slope_cm-1_per_GPa": -10.6, "kinetic_energy_and_motion": "H 92%; stretches O–H antisymmetrically"}, {"frequency_cm-1": 3642, "symmetry": "Au", "allowed_in": "neither Raman nor infrared", "gruneisen_parameter": -0.15, "slope_cm-1_per_GPa": -10.4, "kinetic_energy_and_motion": "H 92%; stretches O–H antisymmetrically"}, {"frequency_cm-1": 3643, "symmetry": "B2g", "allowed_in": "Raman", "gruneisen_parameter": -0.15, "slope_cm-1_per_GPa": -10.2, "kinetic_energy_and_motion": "H 92%; stretches O–H antisymmetrically"}], "bulk_modulus_GPa": 54, "percent_change_of_axes_for_1_percent_of_volume": {"a": 0.11, "b": 0.32, "c": 0.57}}, "ground_state": {"method": "r²SCAN+U", "program": "dft", "energy_above_hull_meV_per_atom": 0, "magnetic_order": "ferrimagnetic"}, "notes_on_the_results": {"notes": ["A separate calculation of its harmonic spectrum, by frozen waves, found no imaginary mode at its own wavevectors.", "The remaining notes are on the crystal's structure and ground state.", "A non-collinear magnetic order, of which none was calculated, is likely to be lower."]}, "run_times": {"this_property": ["r²SCAN+U relaxation in a fixed cell, 8 runs (26 atoms, 144 k-points, spin-polarised): from 20 s (2 steps) to 41 s (5 steps) on 16 vCPUs (AMD EPYC), summing to 4.0 min.", "r²SCAN+U finite-difference Γ-point phonons with their ground state, 3 runs (26 atoms, 72 k-points, spin-polarised): 6.1 to 8.2 min each on 16 vCPUs (Intel Xeon), summing to 21 min.", "Together these used 6.6 vCPU-hours."]}}